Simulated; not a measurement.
{"formula": "ZnS", "space_group": "P6_3mc", "property": "point defect", "of": {"defect": "interstitial H"}, "method": {"name": "r²SCAN supercell at one k-point, searched from several starting structures in PBEsol, corrected for its size, and set against HSE06's band edges", "program": "VASP 6.6.1, with our DFT code for the band edges and the permittivity, and pydefect 0.10.1 for the correction", "known_error": "Hydrogen's levels were 0.07 eV from measured ones on average in eight semiconductors, though in wide gaps it came out deep where a shallow state is also seen; formation energies were 0.5 eV off for Schottky and Frenkel pairs, nearly all in halides, and a like calculation of neutral oxygen vacancies was 0.8 eV off."}, "notes": ["Charges from +1 to −1 were calculated, in a supercell of 180 atoms whose images lie 11.4 Å apart. There, at one mean-value k-point, away from Γ, VASP relaxed 13 defect structures with PBEsol, and then, with r²SCAN, the best at each charge that the defect held. A relaxation stops, often at its first step in the second functional, once it is predicted to gain under 4 meV more in the first or 8 meV in the second, and that gain is counted. One that runs out of steps may have up to 50 meV left. The size correction (after Kumagai and Oba) uses a static permittivity of 8.5 to 8.6 by axis.", "H₂ is taken as no richer than at 1000 K and 1 bar, and all else is at 0 K. Steam and hydrogen's other gaseous compounds are counted only as solids at 0 K, so in a crystal that hydrogen reduces easily the true formation energy is higher.", "Only its likeliest places were calculated, so a lower one may have been missed. Only the nearest neighbours are listed, so longer bonds may be left out. HSE06 often makes so wide a gap too narrow, by a few tenths of an eV or, in the widest, by over 2 eV, so levels may lie further from one edge or both than is given, and one just inside the true gap may be missed. The edges' error also passes into the formation energies of charged states, and of those with a shallow or localised carrier.", "The remaining notes are on the crystal's structure and ground state.", "The gap in r²SCAN is typically 20 to 30% too narrow, by our tests."], "caution": "Some of these results are doubtful; see the notes after them.", "values": {"host_band_gap_eV": 3.38, "stable_charges": [1, -1], "transition_levels": [{"charges": "+1/-1", "above_valence_band_eV": 2.14, "below_conduction_band_eV": 1.24}], "formation_energy_with_fermi_level_at_valence_band_top_eV": {"+1": 0.4, "0": 2.96, "-1": 4.68}, "formation_energy_with_fermi_level_in_mid_gap_eV": 2.09, "growth_for_these_energies": {"favours_the_defect": "most", "chemical_potentials_from_elements_at_0_K_eV": {"H": -0.71}, "in_equilibrium_with": ["H₂ gas at 1000 K and 1 bar"]}, "capture_of_a_carrier": {"charge_before": -1, "captures": "hole", "zero_phonon_line_eV": 1.73, "relaxation_energy_eV": 0.79, "mean_phonon_energy_meV": 28, "huang_rhys_factor": 27.9, "classical_barrier_to_nonradiative_capture_eV": 0.28, "emission_peak_if_radiative_eV": 0.94, "emission_width_at_300_K_eV": 0.5}}, "structure": {"cell": {"a": 3.811, "c": 31.137}, "sites": [["Zn", "2a", 0, 0, 0], ["Zn", "2a", 0, 0, 0.2002], ["Zn", "2b", "1/3", "2/3", 0.1001], ["Zn", "2b", "1/3", "2/3", 0.4001], ["Zn", "2b", "1/3", "2/3", 0.8001], ["S", "2a", 0, 0, 0.0749], ["S", "2a", 0, 0, 0.2751], ["S", "2b", "1/3", "2/3", 0.1752], ["S", "2b", "1/3", "2/3", 0.475], ["S", "2b", "1/3", "2/3", 0.8751]], "relaxed_in": "r²SCAN", "starting_structure": "a measured one from the Crystallography Open Database"}, "ground_state": {"method": "r²SCAN", "program": "our DFT code", "energy_above_hull_meV_per_atom": 0, "magnetic_order": "none"}, "notes_on_the_results": {"notes": ["Aligned by the mean electrostatic potential, HSE06's valence-band top lies 0.46 eV below r²SCAN's, and its conduction-band bottom 0.20 eV above r²SCAN's, whose gap is 2.72 eV with the supercell's settings. Unless it is said below, a deep level stays put while those edges move, so its depth changes by that edge's shift.", "The level (+1/−1) takes more than one electron at once (negative U), and there the charge 0 lies 0.42 eV higher.", "At a charge of +1, it has 1 S at 1.35 Å, and one Zn atom has moved 0.7 Å away from it. At a charge of −1, it has 2 Zn at 1.67 to 1.83 Å.", "At a charge of −1 the defect can capture a hole from the valence-band top, which frees 1.73 eV. The atoms then move, by 6.2 amu^½ Å in mass-weighted distance, and give 0.79 eV to phonons, so the emission peaks at 0.94 eV. Of that relaxation, 0.03 eV is the correction for the cell's size, mostly for the ions' polarisation beyond it. The motion and its forces are only those within the cell. By the forces that set off that motion, the phonons' mean energy is 28 meV, and so the Huang–Rhys factor is 28. That makes the band 0.35 eV wide at half its height in the cold, and 0.50 eV at 300 K. The two states' parabolas cross 0.28 eV up, which is the classical barrier to capture without light. Any error in HSE06's gap passes into these energies. This capture is at the level (0/−1), 1.73 eV above the valence-band top and 1.65 eV below the conduction-band bottom. That isn't among the levels above, since the state at a charge of 0 misses being stable by 0.42 eV where it comes nearest. In that state, with one unpaired electron and 54% of the atoms' spin on one H, it has 2 Zn at 2.08 to 2.20 Å and 1 S at 2.54 Å. Stiff modes rule the phonons' mean energy, so the Huang–Rhys factor is a lower bound. In our tests in GaN, this method's emission peaks were 0.15 to 0.9 eV too low.", "Another form of this crystal is 1 meV per atom lower, so this one may be unstable to a distortion that this supercell can't hold."]}, "run_times": {"this_property": ["Our DFT code, r²SCAN single point (20 atoms, 36 k-points): 9 s on 4 vCPUs (AMD EPYC).", "Our DFT code, HSE06 single point (20 atoms, 36 k-points): 36 s on 16 vCPUs (AMD EPYC).", "Our DFT code, r²SCAN single point with band energies (20 atoms, 64 k-points, bands at 4 k-points): 15 s on 4 vCPUs (AMD EPYC).", "Our DFT code, r²SCAN DFPT Γ-point phonons, permittivity and Born charges with their ground state (20 atoms, 49 k-points, further k-points of its own for the field's response): 92 s on 16 vCPUs (AMD EPYC).", "pydefect, finite-size charge corrections, 14 runs: 2 to 4 s each on 4 vCPUs, summing to 41 s.", "Its runs, timed or not, include those on the perfect crystal, and any on an element, but not those behind its hull of competing phases."]}}